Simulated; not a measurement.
{"formula": "Na3Li3Cr2F12", "space_group": "Ia-3d", "property": "lattice thermal conductivity", "of": {"temperature_K": 300}, "method": {"name": "the phonons' Boltzmann equation with three-phonon, four-phonon and isotope scattering but none by spins, and wave-like tunnelling between branches, on forces from r²SCAN+U", "program": "The DFT code, phono3py 4.13 and FourPhonon 1.3, with our own scripts for the force constants", "known_error": "In our test of r²SCAN near 300 K on 7 crystals with such strongly damped phonons, it was typically a factor of 1.4 from the measured value, and mostly too low. None of those was a metal or a magnet, or held hydrogen."}, "notes": ["The conductivity is a mean over directions, for the perfect lattice as it is at 0 K, whether or not that survives to this temperature.", "The force constants were fitted to the forces in 18 randomly displaced supercells, with Born charges found by perturbation theory with PBEsol+U, on the crystal as relaxed in that, with a U of 2.8 eV on Cr.", "The forces are those of the ferromagnetic state that was calculated, at 0 K. Heat that the spins carry is left out, and so is their scattering of phonons. That scattering would lower the lattice's part, above all where the spins are disordered. In our test at 300 K, MnF₂, MnO and MnTe, and NiO and Fe₂O₃ with a U, came out at 0.7 to 1.4 times their measured conductivities, but Cr₂O₃ at 3.4 times.", "The strongest bonds set the cubic forces' share, which says little of a loosely held atom.", "The carriers' medians are weighted by the heat that each mode carries, and that of the free path needn't be the product of the other two. These medians follow whichever modes still carry the heat, so more scattering can raise them.", "Branches are counted from the lowest at each wavevector.", "The phonons' mesh has 125 wavevectors, and a listed mode's share of the heat is that of all its equivalent wavevectors together. The modes nearest Γ also stand for the longer waves that the mesh misses, so their shares, and those of the lowest frequencies, depend on the mesh.", "Tunnelling between branches is in the conductivity, and is left out of the shares of the heat and of the medians.", "The heat capacity and the diffusivity too are the vibrations' alone.", "Wavevectors q are in the reciprocal axes of the conventional cell.", "The remaining notes are on the crystal's structure and ground state.", "In our tests on five chlorides and bromides, the gap in r²SCAN with a U was up to 1.5 eV too narrow. We have tested no fluoride, whose gap may be several eV too narrow.", "r²SCAN+U can choose the wrong magnetic order, or give one to a crystal that really has none."], "caution": "Some of these results are doubtful; see the notes after them.", "values": {"conductivity_W_per_m_K": 2.0, "isotopically_pure_conductivity_W_per_m_K": 2.1, "conductivity_in_100_nm_grains_W_per_m_K": 1.8, "frequency_below_which_heat_is_carried_in_100_nm_grains_cm-1": {"50%": 56, "90%": 447}, "percent_of_heat_by_the_lowest_three_branches_in_100_nm_grains": 59, "lattice_thermal_diffusivity_mm2_per_s": 0.67, "isochoric_heat_capacity_MJ_per_m3_K": 2.94, "heat_carriers": {"median_free_path_nm": 12, "median_speed_km_per_s": 2.8, "median_lifetime_ps": 4.3, "percent_of_heat_capacity_that_carries_half_the_heat": 0.56}, "frequency_below_which_heat_is_carried_cm-1": {"50%": 47, "90%": 433}, "percent_of_heat_by_frequency_cm-1": {"0 to 50": 53, "50 to 100": 24, "100 to 150": 4, "150 to 200": 2, "200 to 250": 1, "250 to 300": 2, "300 to 350": 2, "350 to 400": 0, "400 to 450": 5, "450 to 500": 4, "over 500": 3}, "percent_of_heat_by_branch": {"1": 28, "2": 19, "3": 18, "4": 1, "5": 0, "6": 1, "7 to 240": 32}, "modes_that_carry_the_most_heat": [{"branch": 1, "at": "q = (1/5, 1/5, 0)", "equivalent_wavevectors": 12, "frequency_cm-1": 22, "speed_km_per_s": 2.8, "lifetime_ps": 26, "percent_of_heat": 14.1}, {"branch": 3, "at": "q = (1/5, 1/5, 0)", "equivalent_wavevectors": 12, "frequency_cm-1": 40, "speed_km_per_s": 5.0, "lifetime_ps": 5.2, "percent_of_heat": 9.0}, {"branch": 2, "at": "q = (2/5, 1/5, 1/5)", "equivalent_wavevectors": 24, "frequency_cm-1": 39, "speed_km_per_s": 2.8, "lifetime_ps": 6.9, "percent_of_heat": 5.8}, {"branch": 2, "at": "q = (1/5, 1/5, 0)", "equivalent_wavevectors": 12, "frequency_cm-1": 23, "speed_km_per_s": 2.9, "lifetime_ps": 8.6, "percent_of_heat": 5.2}, {"branch": 3, "at": "q = (2/5, 1/5, 1/5)", "equivalent_wavevectors": 24, "frequency_cm-1": 66, "speed_km_per_s": 4.1, "lifetime_ps": 2.8, "percent_of_heat": 4.9}, {"branch": 1, "at": "q = (2/5, 0, 0)", "equivalent_wavevectors": 6, "frequency_cm-1": 31, "speed_km_per_s": 2.8, "lifetime_ps": 16, "percent_of_heat": 3.5}, {"branch": 2, "at": "q = (2/5, 0, 0)", "equivalent_wavevectors": 6, "frequency_cm-1": 31, "speed_km_per_s": 2.8, "lifetime_ps": 16, "percent_of_heat": 3.5}, {"branch": 1, "at": "q = (3/5, 1/5, 0)", "equivalent_wavevectors": 24, "frequency_cm-1": 48, "speed_km_per_s": 2.6, "lifetime_ps": 5.6, "percent_of_heat": 3.4}], "heat_capacity_weighted_anharmonic_linewidth_percent_of_frequency": 4.8, "that_linewidth_without_four_phonon_scattering_percent": 3.1, "cubic_forces_at_classical_thermal_displacements_percent_of_harmonic": 20, "four_phonon_percent_of_heat_carrying_phonons_scattering": 12, "tunnelling_percent_of_conductivity": 43}, "structure": {"cell": {"a": 12.245}, "sites": [["Na", "24c", 0.125, 0, 0.25], ["Li", "24d", 0.375, 0, 0.25], ["Cr", "16a", 0, 0, 0], ["F", "96h", 0.03, 0.0496, 0.6453]], "relaxed_in": "r²SCAN+U (U = 1 eV on Cr)", "starting_structure": "a calculated one from the Materials Project"}, "ground_state": {"method": "r²SCAN+U", "program": "dft", "energy_above_hull_meV_per_atom": 0, "magnetic_order": "ferromagnetic", "kind_of_order_is_decided_in_this_method": false}, "notes_on_the_results": {"notes": ["The conductivity would be 9% higher without four-phonon scattering, and unchanged in the relaxation-time approximation.", "Our own correction for the longest sound waves, which phono3py's mesh samples poorly, gives 10% of the conductivity.", "The grains' walls are taken to scatter every phonon. The conductivity in grains includes 0.85 W/(m K) of tunnelling, which was calculated again with the walls' scattering added to the modes' widths.", "Tunnelling isn't calculated again for the mean values without four-phonon scattering and with one isotope of each element, but is held at 0.86 W/(m K).", "By the fitted force constants, the lowest optical mode at Γ is 69 cm⁻¹, with 63% of its kinetic energy on F and 28% on Cr; and the lowest mode of the waves that double the cell, at N, is 52 cm⁻¹, moving the atoms mostly across the wavevector, with 54% of its kinetic energy on F, 26% on Cr and 17% on Na. A mode can be low because its atoms are heavy, so these shares needn't show which atom is held most loosely.", "At 300 K its phonons are strongly damped. Heat then also shifts their frequencies, which is left out, and can change the value by a third or more.", "A separate calculation of its harmonic spectrum, by frozen waves, found no imaginary mode at its own wavevectors.", "The remaining notes are on the crystal's structure and ground state.", "The magnetic order is undecided, since the lowest states are too close to rank with confidence.", "The gap depends on the order: in r²SCAN+U and on the same k-points, another state, with opposed spins and no net moment, has a gap that is 0.12 eV wider."]}, "run_times": {"this_property": ["Drawing of randomly displaced supercells: 6 s on 4 vCPUs (Intel Xeon).", "r²SCAN+U single point, 22 runs (spin-polarised): from 48 s (240 atoms, 2 k-points) to 3.6 min (400 atoms, 2 k-points) on 16 vCPUs, summing to 44 min.", "PBEsol+U single point, 2 runs (80 atoms, spin-polarised): 13 s (3×3×3 k-mesh) and 24 s (4×4×4 k-mesh) on 16 vCPUs (AMD EPYC).", "PBEsol+U relaxation (80 atoms, 3×3×3 k-mesh, spin-polarised, 5 steps): 25 s on 16 vCPUs (AMD EPYC).", "PBEsol+U single point with band energies, 3 runs (80 atoms, 4×4×4 k-mesh, spin-polarised): from 28 s (bands at 2 k-points) to 37 s (bands at 8 k-points) on 16 vCPUs (AMD EPYC), summing to 98 s.", "PBEsol+U DFPT permittivity and Born charges with their ground state (80 atoms, 3×3×3 k-mesh, further k-points of its own for the field's response, spin-polarised): 89 s on 16 vCPUs (AMD EPYC).", "phono3py and FourPhonon, phonon Boltzmann transport with three-phonon scattering and randomly sampled four-phonon processes, after a fit of force constants to given forces (80 atoms, 125 three-phonon q-points): 17 min on 16 vCPUs (Intel Xeon).", "Together these used 17 vCPU-hours."]}}